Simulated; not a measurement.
{"formula": "YNiBC", "space_group": "P4/nmm", "property": "surface energy and work function", "of": {"face": "(1 0 0)", "termination": "YNiBC, with YNiBC at 1.79 Å beneath it as cut"}, "method": {"name": "r²SCAN on a slab", "program": "dft", "known_error": "In our r²SCAN tests, work functions were 0.2 eV too low on average and up to 0.7 (37 faces of 16 crystals), and five elements' mean surface energies within 21% of measurement; compounds' are untested."}, "notes": ["The slab has no spin, so any moment that Ni would take up at the face is left out.", "The surface stress is rough: in our test on one face of a metal, it went from 0.8 to 1.9 N/m with the mesh and the thickness.", "The slab is bare and stoichiometric. A learned potential (PET-OMat) chose its cut and starting positions, from which r²SCAN relaxed it. A reconstruction may have been missed, and no other thickness was tried."], "values": {"surface_energy_J_per_m2": 2.29, "work_function_eV": 3.57, "tensile_surface_stress_averaged_over_directions_N_per_m": 0.2, "outer_atoms_move_out_from_slab_middle_A": {"Y": -0.11, "Ni": -0.19, "B": -0.13, "C": -0.04}}, "structure": {"origin_choice": 2, "cell": {"a": 3.574, "c": 7.541}, "sites": [["Y", "2c", 0.25, 0.25, 0.3343], ["Ni", "2a", 0.75, 0.25, 0], ["B", "2c", 0.25, 0.25, 0.8562], ["C", "2c", 0.25, 0.25, 0.6582]], "relaxed_in": "r²SCAN", "starting_structure": "a calculated one from the Materials Project", "slab": {"atoms": 24, "thickness_A": 10.7, "surface_cell": {"a": 3.57, "b": 7.54, "gamma": 90.0}}}, "ground_state": {"method": "r²SCAN", "program": "dft", "energy_above_hull_meV_per_atom": 0, "magnetic_order": "none"}, "notes_on_the_results": {"notes": ["The cut breaks 14.8 Y–C (2.53 Å), 14.8 Y–Y (3.55 to 3.57 Å), 7.4 Ni–B (2.09 Å), 7.4 Ni–Ni (2.53 Å) and 7.4 Y–Ni (3.09 Å) bonds per nm², besides 14.8 Y–B (2.91 Å) contacts, for the two new faces together."]}, "run_times": {"this_property": ["The learned potential PET-OMat, first guess at the structure, which DFT may not use (8 atoms): 7 s on 4 vCPUs (AMD EPYC).", "The learned potential PET-OMat, screening and relaxations of candidate slabs, 3 runs (at most 112 atoms): from 30 s (1 face) to 5.5 min (13 faces) on 16 vCPUs (AMD EPYC), summing to 7.0 min.", "r²SCAN relaxation in a fixed cell, 3 runs (cell with vacuum): from 10 s (16 atoms, 121 k-points, 4 steps) to 27 s (32 atoms, 55 k-points, 5 steps) on 16 vCPUs (AMD EPYC), summing to 54 s.", "r²SCAN single point, 4 runs: from 18 s (8 atoms, 2,304 k-points) to 70 s (8 atoms, 2,352 k-points) on 4 vCPUs (AMD EPYC), summing to 2.8 min.", "r²SCAN single point, 2 runs (cell with vacuum): 20 s (24 atoms, 128 k-points) and 29 s (32 atoms, 112 k-points) on 16 vCPUs (AMD EPYC).", "Together these used 2.5 vCPU-hours.", "These runs were for 3 cuts of its faces together."]}}